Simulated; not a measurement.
{"formula": "Y2Sn", "space_group": "Pnma", "property": "Mössbauer parameters", "of": {"nucleus": "119Sn"}, "method": {"name": "r²SCAN", "program": "dft", "known_error": "In our tests its isomer shifts missed 27 measured ones by 0.12 mm/s on average, and its splittings were typically a quarter off, and too large for tin(II)."}, "notes": ["The parameters are for atoms at rest. Velocities are for the γ ray of 23.87 keV. The splitting has the sign of eQVzz, for the excited level's tabulated quadrupole moment Q of −132 mb (Stone, IAEA, INDC(NDS)-0833, 2021).", "The isomer shift is against CaSnO₃ or SnO₂, from the density at the nucleus by a straight line that is fitted to the measured shifts of 27 sites. How well it ranks similar crystals hasn't been tested.", "Spin–orbit coupling is left out, which can move the gradients at and beside Sn. In our tests it moved some heavy elements' by next to nothing, and Bi's in Bi₂Se₃ by over half."], "structure": {"cell": {"a": 6.841, "b": 4.822, "c": 10.302}, "sites": [["Y", "4c", 0.0708, 0.25, 0.2073], ["Y", "4c", 0.1646, 0.25, 0.5472], ["Sn", "4c", 0.2026, 0.25, 0.868]], "relaxed_in": "r²SCAN", "starting_structure": "a calculated one from the Open Quantum Materials Database"}, "values": {"sites": {"Sn": {"isomer_shift_mm_per_s": 1.74, "quadrupole_splitting_mm_per_s": -0.92, "Vzz_1e21_V_per_m2": 10.6, "asymmetry": 0.53, "Vzz_axis": "at 78° to its shortest bond (to Y)"}}}, "ground_state": {"method": "r²SCAN", "program": "dft", "energy_above_hull_meV_per_atom": 70, "magnetic_order": "none"}, "notes_on_the_results": {"notes": ["By Löwdin's projections, Sn's valence shell holds 1.35 s and 3.29 p electrons, of which the p orbital along the axis of Vzz holds 1.05 electrons, and the two across it 1.12 each on average. These counts move charge from anions to cations, so they compare only between sites with like neighbours, and to about 0.03 electron. In our tests an imbalance of under 0.2 electron followed the gradient poorly. In a few test crystals an s electron was worth about +3.6 mm/s of shift, and a p electron −0.4."]}, "run_times": {"this_property": ["r²SCAN single point with electric field gradients, 2 runs (12 atoms): 11 s (280 k-points) and 20 s (560 k-points) on 16 vCPUs (AMD EPYC).", "r²SCAN single point (12 atoms, 280 k-points): 13 s on 16 vCPUs (AMD EPYC).", "Together these used 12 vCPU-minutes."]}}